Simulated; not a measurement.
{"material": "I4/mcm Ni₂B(101) on P-6m2 MoP(10-10)", "family": "joints between two conductors", "design": {"substrate": "MoP", "film": "Ni2B", "fit": 1}, "method": "One abrupt interface between two stoichiometric slabs in vacuum, at 0 K, with the film strained to the substrate. Indices are on the axes of each space group's standard setting. Each crystal was relaxed beforehand in r²SCAN+rVV10 in VASP. The learned potential PET-MAD ranked its faces and endings, and with D3 chose the arrangement, and but for magnetic metals and some other magnets set the film's thinning and inner displacements and each slab's far face, which DFT holds as they are. r²SCAN+rVV10 in our DFT code (PAW, 480 eV, dipole correction) relaxed up to 6 Å on each side of the interface, and the same atoms of each slab alone, for up to three pairs of endings. The values are those of the pair with the highest work of separation less the cost of its two cuts, which is the potential's less what the bare slabs gain in DFT.", "check_against_measurements": {"summary": "The works were compared with published values for 30 pairs. The 6 pairs of solid elements, whose values rest on estimated surface energies, were 0.27 J/m² off (root mean square), but the 24 of a metal on a carbide, nitride or boride, mostly measured as liquid drops and then raised by 28% (the median by which the solid metals' calculated surface energies exceed their liquids' measured surface tensions), were 1.3 J/m² too high on average, and their differences hardly beat predicting none (1.15 against 1.26 J/m²). The work functions of 41 faces, nearly all of elements, were 0.31 eV off, and 0.11 eV too low on average. Works between other compounds, and the distance, are unchecked. About a fifth of the library was added after this comparison: most of its magnets, ordered alloys and semimetals, every crystal of over 24 atoms, and those with Pr, Nd or a noble gas.", "properties": {"work of separation": {"bar": "missed, with an error in a change of 1.18 J/m², against a bar of 0.45 and 1.44 for predicting no change", "least_change_taken_as_resolved": "1.45 J/m²"}, "contact potential": {"bar": "missed, with an error in a change of 0.41 eV, against a bar of 0.30 and 0.82 for predicting no change", "least_change_taken_as_resolved": "0.45 eV"}}}, "warnings": ["Nothing tests how far the two crystals would react in time, or whether this interface could be grown. Other faces, endings or oxygen contents can give very different values."], "substrate": {"formula": "MoP", "space_group": "P-6m2", "lattice_lengths_A": [3.229, 3.229, 3.18], "face": "(10-10)", "cells_in_the_ending": 1, "outer_planes_before_relaxing": "P, Mo at 0.9 Å, P at 2.8 Å", "on_the_relaxed_bare_face": "each element's outermost atom lies at a depth of 0.0 Å for P and 1.1 Å for Mo", "bare_work_function_eV": 5.4}, "film": {"formula": "Ni2B", "space_group": "I4/mcm", "lattice_lengths_A": [4.922, 4.922, 4.195], "face": "(101)", "cells_in_the_ending": 1, "outer_planes_before_relaxing": "NiB, Ni at 0.5 Å, NiB at 1.7 Å, Ni at 2.1 Å", "on_the_relaxed_bare_face": "each element's outermost atom lies at a depth of 0.0 Å for Ni and 0.3 Å for B", "note": "The lattice lengths are the unstrained crystal's, and the bare levels the strained film's.", "bare_work_function_eV": 5.01}, "fit": "4 cells of Ni₂B(101) on 6 of MoP(10-10), with [10-1] along [0001], in 61.6 Å² and 144 atoms; the film is strained by −1.6% and −1.7% in the plane and +2.1% along its normal", "values": {"work_of_separation_J_per_m2": 3.55, "shortest_distance_across_A": 1.98, "contact_potential_eV": -0.39}, "standard_errors": {}, "definitions": {"work_of_separation_J_per_m2": "The energy to part the interface into two relaxed slabs, with the film still strained.", "shortest_distance_across_A": "The shortest distance between an atom of the substrate and one of the film.", "contact_potential_eV": "The film's work function less the substrate's, on the bare faces that join."}, "search": ["the learned potential PET-MAD, with D3's dispersion, relaxed 32 placings, and has a work of separation of 3.78 J/m² for this one", "MoP ends, before relaxing and in one cell of its face, in P, Mo at 0.9 Å, P at 2.8 Å", "Ni₂B ends, before relaxing and in one cell of its face, in NiB, Ni at 0.5 Å, NiB at 1.7 Å, Ni at 2.1 Å"], "other_endings": [], "bonding": "shortest distance across 1.98 Å (B–P, the film's atom first); contacts within 1.17 times their covalent radii and 0.7 Å of both atoms' shortest: B–P 4.9 per nm² at 1.98–2.17 Å, Ni–P 21.1 per nm² at 2.15–2.63 Å, Ni–Mo 9.7 per nm² at 2.61–2.93 Å", "structure": {"cell_A": [[6.36, 0.0, 0.0], [0.0, 9.688, 0.0], [0.0, 0.0, 38.4]], "symbols": "Mo P Mo P Mo P Mo P Mo P Mo P Mo P Mo P Mo P Mo P Mo P Mo P Mo P Mo P Mo P Mo P Mo P Mo P Mo P Mo P Mo P Mo P Mo P Mo P Mo P Mo P Mo P Mo P Mo P Mo P Ni B Ni Ni B Ni Ni B Ni Ni B Ni Ni B Ni Ni B Ni Ni B Ni Ni B Ni Ni B Ni Ni B Ni Ni B Ni Ni B Ni Ni B Ni Ni B Ni Ni B Ni Ni B Ni Ni B Ni Ni B Ni Ni B Ni Ni B Ni Ni B Ni Ni B Ni Ni B Ni Ni B Ni Ni B Ni Ni B Ni Ni B Ni Ni B Ni", "substrate_atoms": 60, "positions_from_the_learned_potential_A": [[6.36, 3.23, 7.39], [1.59, 1.61, 8.09], [6.36, 1.61, 10.0], [1.59, 0.0, 10.92], [0.0, 3.23, 12.79], [1.59, 1.61, 13.72], [0.0, 1.61, 15.58], [1.57, 0.01, 16.52], [0.0, 9.68, 18.4], [1.6, 1.67, 19.45], [6.36, 6.46, 7.39], [1.59, 4.84, 8.09], [6.36, 4.84, 10.0], [1.59, 3.23, 10.92], [0.0, 6.46, 12.79], [1.59, 4.84, 13.72], [6.36, 4.84, 15.56], [1.61, 3.23, 16.49], [0.0, 3.21, 18.25], [1.56, 4.84, 19.31], [6.36, 9.69, 7.39], [1.59, 8.07, 8.09], [6.36, 8.07, 10.0], [1.59, 6.46, 10.92], [0.0, 9.69, 12.79], [1.59, 8.07, 13.72], [0.0, 8.08, 15.57], [1.58, 6.46, 16.47], [6.35, 6.46, 18.3], [1.63, 8.03, 19.23], [3.18, 3.23, 7.39], [4.77, 1.61, 8.09], [3.18, 1.61, 10.0], [4.77, 0.0, 10.92], [3.18, 3.23, 12.79], [4.77, 1.61, 13.72], [3.18, 1.6, 15.59], [4.79, 9.69, 16.53], [3.17, 0.02, 18.31], [4.79, 1.62, 19.38], [3.18, 6.46, 7.39], [4.77, 4.84, 8.09], [3.18, 4.84, 10.0], [4.77, 3.23, 10.92], [3.18, 6.46, 12.79], [4.77, 4.84, 13.72], [3.18, 4.85, 15.57], [4.76, 3.22, 16.49], [3.18, 3.24, 18.34], [4.83, 4.83, 19.32], [3.18, 9.69, 7.39], [4.77, 8.07, 8.09], [3.18, 8.07, 10.0], [4.77, 6.46, 10.92], [3.18, 9.69, 12.79], [4.77, 8.07, 13.72], [3.18, 8.08, 15.56], [4.77, 6.46, 16.47], [3.18, 6.43, 18.26], [4.68, 8.05, 19.33], [1.03, 5.5, 31.01], [6.09, 7.11, 30.78], [1.61, 7.97, 30.62], [6.02, 8.73, 29.5], [4.74, 7.09, 29.25], [0.27, 6.3, 28.93], [1.5, 7.93, 27.84], [3.4, 7.12, 27.6], [5.29, 7.93, 27.34], [0.16, 6.29, 26.23], [2.05, 7.1, 25.97], [0.77, 8.71, 25.71], [5.18, 7.92, 24.61], [0.72, 7.11, 24.37], [2.61, 7.93, 24.09], [0.62, 8.69, 23.0], [5.72, 7.09, 22.65], [1.28, 6.34, 22.46], [2.55, 7.96, 21.21], [4.45, 7.16, 21.2], [6.36, 7.97, 20.74], [1.03, 0.66, 31.01], [6.09, 2.27, 30.78], [1.61, 3.13, 30.62], [6.02, 3.88, 29.5], [4.74, 2.24, 29.25], [0.27, 1.46, 28.93], [1.5, 3.09, 27.84], [3.4, 2.28, 27.6], [5.29, 3.09, 27.34], [0.16, 1.45, 26.23], [2.05, 2.26, 25.97], [0.77, 3.87, 25.71], [5.18, 3.09, 24.6], [0.72, 2.28, 24.36], [2.62, 3.09, 24.09], [0.65, 3.87, 23.01], [5.73, 2.25, 22.69], [1.29, 1.5, 22.5], [2.54, 3.05, 21.14], [4.44, 2.28, 21.31], [6.36, 3.09, 20.85], [4.21, 7.93, 31.01], [2.91, 9.53, 30.78], [4.79, 0.71, 30.62], [2.84, 1.46, 29.5], [1.56, 9.51, 29.25], [3.45, 8.73, 28.93], [4.68, 0.67, 27.84], [0.22, 9.54, 27.6], [2.11, 0.67, 27.34], [3.34, 8.71, 26.23], [5.23, 9.52, 25.97], [3.95, 1.45, 25.71], [2.01, 0.66, 24.62], [3.9, 9.53, 24.38], [5.8, 0.67, 24.1], [3.83, 1.43, 23.02], [2.54, 9.5, 22.7], [4.46, 8.76, 22.48], [5.75, 0.67, 21.23], [1.25, 9.55, 21.32], [3.08, 0.68, 20.87], [4.21, 3.08, 31.01], [2.91, 4.69, 30.78], [4.79, 5.55, 30.62], [2.84, 6.31, 29.5], [1.56, 4.67, 29.25], [3.45, 3.88, 28.93], [4.68, 5.51, 27.84], [0.22, 4.7, 27.6], [2.11, 5.51, 27.34], [3.34, 3.87, 26.23], [5.23, 4.68, 25.97], [3.95, 6.29, 25.71], [2.0, 5.51, 24.6], [3.89, 4.71, 24.34], [5.78, 5.52, 24.08], [3.82, 6.3, 22.96], [2.54, 4.65, 22.66], [4.45, 3.91, 22.44], [5.73, 5.54, 21.22], [1.28, 4.72, 21.28], [3.22, 5.44, 20.78]], "relaxed_positions_A": [[6.36, 3.23, 7.39], [1.59, 1.61, 8.09], [6.36, 1.61, 10.0], [1.59, 0.0, 10.92], [0.0, 3.23, 12.79], [1.59, 1.61, 13.72], [-0.01, 1.62, 15.59], [1.57, 0.02, 16.53], [-0.03, 9.71, 18.41], [1.56, 1.71, 19.54], [6.36, 6.46, 7.39], [1.59, 4.84, 8.09], [6.36, 4.84, 10.0], [1.59, 3.23, 10.92], [0.0, 6.46, 12.79], [1.59, 4.84, 13.72], [6.35, 4.84, 15.57], [1.59, 3.23, 16.5], [-0.01, 3.22, 18.29], [1.56, 4.86, 19.34], [6.36, 9.69, 7.39], [1.59, 8.07, 8.09], [6.36, 8.07, 10.0], [1.59, 6.46, 10.92], [0.0, 9.69, 12.79], [1.59, 8.07, 13.72], [-0.01, 8.09, 15.59], [1.57, 6.46, 16.48], [6.32, 6.47, 18.34], [1.55, 8.06, 19.21], [3.18, 3.23, 7.39], [4.77, 1.61, 8.09], [3.18, 1.61, 10.0], [4.77, 0.0, 10.92], [3.18, 3.23, 12.79], [4.77, 1.61, 13.72], [3.17, 1.61, 15.59], [4.76, 9.69, 16.53], [3.15, 0.04, 18.35], [4.77, 1.62, 19.41], [3.18, 6.46, 7.39], [4.77, 4.84, 8.09], [3.18, 4.84, 10.0], [4.77, 3.23, 10.92], [3.18, 6.46, 12.79], [4.77, 4.84, 13.72], [3.17, 4.85, 15.58], [4.75, 3.23, 16.5], [3.16, 3.24, 18.37], [4.8, 4.85, 19.34], [3.18, 9.69, 7.39], [4.77, 8.07, 8.09], [3.18, 8.07, 10.0], [4.77, 6.46, 10.92], [3.18, 9.69, 12.79], [4.77, 8.07, 13.72], [3.17, 8.09, 15.58], [4.76, 6.46, 16.49], [3.16, 6.45, 18.31], [4.67, 8.07, 19.37], [1.1, 5.49, 31.05], [6.15, 7.09, 30.82], [1.68, 7.96, 30.66], [6.08, 8.71, 29.54], [4.81, 7.07, 29.3], [0.34, 6.29, 28.97], [1.57, 7.91, 27.88], [3.46, 7.1, 27.64], [5.36, 7.92, 27.39], [0.22, 6.27, 26.27], [2.12, 7.08, 26.01], [0.84, 8.7, 25.76], [5.25, 7.9, 24.64], [0.79, 7.09, 24.39], [2.68, 7.91, 24.13], [0.71, 8.68, 23.03], [5.8, 7.07, 22.72], [1.38, 6.36, 22.46], [2.76, 7.95, 20.98], [4.55, 7.08, 21.3], [6.36, 7.96, 20.77], [1.1, 0.64, 31.05], [6.15, 2.25, 30.82], [1.68, 3.11, 30.66], [6.08, 3.87, 29.54], [4.81, 2.23, 29.3], [0.34, 1.44, 28.97], [1.57, 3.07, 27.88], [3.46, 2.26, 27.64], [5.36, 3.07, 27.39], [0.22, 1.43, 26.27], [2.12, 2.24, 26.01], [0.84, 3.85, 25.76], [5.25, 3.06, 24.64], [0.79, 2.26, 24.4], [2.68, 3.07, 24.12], [0.72, 3.85, 23.02], [5.79, 2.23, 22.75], [1.35, 1.45, 22.54], [2.62, 3.04, 21.21], [4.51, 2.27, 21.34], [6.44, 3.02, 20.89], [4.28, 7.91, 31.05], [2.97, 9.52, 30.82], [4.86, 0.69, 30.66], [2.9, 1.45, 29.54], [1.63, 9.49, 29.3], [3.52, 8.71, 28.97], [4.75, 0.65, 27.88], [0.28, 9.52, 27.64], [2.18, 0.65, 27.39], [3.4, 8.7, 26.27], [5.3, 9.5, 26.01], [4.02, 1.43, 25.76], [2.07, 0.63, 24.65], [3.97, 9.51, 24.41], [5.86, 0.64, 24.13], [3.9, 1.41, 23.04], [2.62, 9.47, 22.73], [4.52, 8.72, 22.51], [5.82, 0.65, 21.22], [1.33, 9.48, 21.32], [3.12, 0.7, 20.89], [4.28, 3.07, 31.05], [2.97, 4.67, 30.82], [4.86, 5.53, 30.66], [2.9, 6.29, 29.54], [1.63, 4.65, 29.3], [3.52, 3.87, 28.97], [4.75, 5.49, 27.88], [0.28, 4.68, 27.64], [2.18, 5.49, 27.39], [3.4, 3.85, 26.27], [5.3, 4.66, 26.01], [4.02, 6.27, 25.76], [2.07, 5.49, 24.62], [3.96, 4.68, 24.39], [5.87, 5.5, 24.12], [3.9, 6.27, 23.02], [2.61, 4.65, 22.71], [4.53, 3.89, 22.49], [5.82, 5.49, 21.21], [1.35, 4.7, 21.3], [3.25, 5.44, 20.83]], "largest_force_eV_per_A": 0.032}, "run_times": ["structure search with the learned potential PET-MAD and D3 (144 atoms): 121 s on 16 vCPUs (Intel Xeon).", "r²SCAN+rVV10 relaxation of a slab in our DFT code, 3 runs (60 to 144 atoms): 75 to 557 s each on 16 vCPUs (AMD EPYC).", "r²SCAN+rVV10 single point of a slab in our DFT code, 3 runs (60 to 144 atoms): 62 to 348 s each on 16 vCPUs (AMD EPYC)."]}